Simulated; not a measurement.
{"formula": "Na2SrUF8", "space_group": "I-4m2", "property": "refractive index and optical absorption", "method": {"name": "r²SCAN+U by independent particles, moved to HSE06's gap, without excitons, local fields, phonons or spin–orbit coupling", "program": "dft", "known_error": "We have no test on magnets, and in our tests on 54 other crystals with direct gaps over 1.2 eV, it missed the refractive index measured below the gap by 3% on average."}, "notes": ["In a magnet one shift for all transitions is crude, and those within an ion's own shell, which colour many such crystals, are missing. Its magnetic order, with its orbitals, has less symmetry than the given structure, and so adds to any difference between polarisations. Domains, or warmth, would average that part out. With uranium, spin–orbit coupling could lower the edge by anything from almost nothing to about 1.2 eV, and no value from this spectrum is corrected for that. If p, d or f levels of uranium form a band edge, spin–orbit coupling mixes them, which can brighten a weak or forbidden transition, though not one that parity forbids, and can shrink the spread between polarisations. r²SCAN+U misplaces the f levels of uranium, so the transitions from or to them are unreliable.", "Spin–orbit coupling, which is left out, splits a partly filled f shell, and may change the gap and this spectrum markedly.", "The onsets share the error of HSE06's gap. We have no test on such magnets, and in our tests on four magnetic dioxides of actinides HSE06 missed the measured gap by 0.3 eV on average.", "Coordinates of k are in the reciprocal axes of the conventional cell.", "The remaining notes are on the crystal's structure and ground state.", "The ground state's moments on uranium are the spins alone, without the orbital moments that spin–orbit coupling brings. The real moments on uranium, and their order, may be quite different, or they may vanish.", "An order of f orbitals can distort a crystal far more here than it really does.", "In our tests on UO₂, CeO₂ and CeF₃, the gap in r²SCAN+U was about 1 to 3 eV too narrow (against the measured gaps in Chen and Kaltsoyannis, J. Phys. Chem. C 126, 11426, 2022; Lukens et al., Chemical Science, 2023; and Itoh et al., Journal of Luminescence, 2009).", "With spin–orbit coupling a gap in r²SCAN+U is usually too narrow, so it needn't be nearer the real one than the gap without.", "r²SCAN+U can choose the wrong magnetic order, or give one to a crystal that really has none."], "caution": "The crystal's structure or ground state is in some doubt; see the notes after the results.", "structure": {"cell": {"a": 5.566, "c": 11.218}, "sites": [["Na", "2a", 0, 0, 0], ["Na", "2c", 0, 0.5, 0.25], ["Sr", "2b", 0, 0, 0.5], ["U", "2d", 0, 0.5, 0.75], ["F", "16j", 0.2367, 0.2609, 0.8685]], "relaxed_in": "r²SCAN+U (U = 1 eV on uranium)", "starting_structure": "a calculated one from the Alexandria database"}, "values": {"refractive_index_at_long_wavelengths": 1.48, "electronic_permittivity": 2.2, "refractive_index_at_589_nm": 1.49, "refractive_index_at_589_nm_by_polarisation": {"across c": 1.49, "along c": 1.5}, "birefringence_at_long_wavelengths": 0.013, "birefringence_at_589_nm": 0.015, "abbe_number": 76, "onset_of_direct_absorption_at_1_per_μm_eV": 6.66, "onset_above_band_gap_eV": 3.23, "onset_of_direct_absorption_at_10_per_μm_eV": 6.77, "direct_absorption_at_589_nm_per_μm": 0, "efficiency_of_an_ideal_solar_cell_0.5_μm_thick_by_direct_absorption_percent": 0.1}, "ground_state": {"method": "r²SCAN+U", "program": "dft", "energy_above_hull_meV_per_atom": 14, "magnetic_order": "ferromagnetic", "kind_of_order_is_decided_in_this_method": false}, "notes_on_the_results": {"notes": ["Every transition is moved up by 1.50 eV, which makes the least direct gap 3.44 eV, as in HSE06. That is also its band gap, to within 0.02 eV.", "The transition across r²SCAN+U's least direct gap, at the zone-boundary point k = (0.5, 0, 0.5), is forbidden or nearly so: its Kane energy 2|p|²/m is under 0.01 eV. No transition at that point up to 3.0 eV higher has a mean Kane energy of 1 eV.", "Direct absorption that is under 1 per μm, but can still matter in a thick piece, begins at the least direct gap of 3.44 eV.", "Some polarisation reaches 1 per μm at 6.64 eV, and at 6.93 eV all of them do, a spread of 0.30 eV. By axis, it is first reached at 6.68 eV across c and 6.64 eV along c.", "Up to 10 eV, the mean ε₂, smoothed by 0.1 eV, has a peak of 0.61 at 7.0 eV.", "The remaining notes are on the crystal's structure and ground state.", "The magnetic order is undecided, since the lowest states are too close to rank with confidence.", "An order of the f orbitals strains the crystal by up to 1.2% and shifts atoms by up to 0.04 Å, which is averaged out in the structure that is given."]}, "run_times": {"this_property": ["HSE06 single point with band energies, 2 runs (12 atoms, 50 k-points, bands at 5 k-points, spin-polarised): 2.2 to 4.9 min each on 16 vCPUs.", "PBEsol+U single point, 2 runs (12 atoms, 16 k-points, spin-polarised): 11 to 17 s each on 4 vCPUs (Intel Xeon).", "PBEsol+U search for the lowest filling of the orbitals (12 atoms, 16 k-points, spin-polarised, light settings): 35 s on 4 vCPUs (Intel Xeon).", "r²SCAN+U single point with independent-particle optics, 2 runs (12 atoms, 256 k-points, spin-polarised): 79 s (1 k-point for the optics, 35 empty bands) and 5.4 min (55 empty bands, k·p interpolation between the k-points) on 16 vCPUs.", "Together these used 3.7 vCPU-hours."]}}